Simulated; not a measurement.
{"material": "amorphous SiO₂/largely crystalline HfO₂ with an oxide layer of 75% Al and 25% Sn", "family": "dipole layers between amorphous silica and largely crystalline hafnia", "design": {"dopant": "Sn", "codopant": "Al", "share": 75}, "added_cations_1e14_per_cm2": {"Al": 5.44, "Sn": 1.81}, "method": "Learned potentials made this structure. NEP89 quenched the two films, and PET-MAD relaxed them, and then, with every mass set to 25 u, melted the middle of the stack at 5000 K, held it at 3200 K for 4.5 ps, cooled it to 1400 K in 9 ps and then to 100 K, and relaxed it. r²SCAN at 500 eV (PAW, Γ point, dipole correction) then relaxed it for up to 12 steps, towards 0.12 eV/Å. Atoms tagged 0 stayed where the potentials put them, and those tagged 2 moved as one body. The undoped stacks' and crystalline oxides' values were calculated beforehand in the DFT code, with the same PAW files. A threshold shift is the vacuum step of a blank, which is the same stack with a layer of HfO₂, less this stack's.", "check_against_measurements": "This method missed its check: for six elements, differences between mean shifts were 0.32 V off, where 0.25 was allowed and predicting no change gives 0.44. That supports a large change's direction, and not its size. The other quantities are unchecked. Measured with Al alone, in other stacks: +40 mV for each 10¹⁴/cm² (Suarez-Segovia et al., IEEE Electron Device Letters), and +0.12 V for 0.56 nm of its oxide (Zheng et al., IEEE Transactions on Electron Devices, 2022). No measured shift was compared for Sn.", "limits": "There is no silicon channel, gate metal or fixed charge, and the layer was put at the interface by hand. The potentials have no explicit long-range electrostatics. PET-MAD's energies favour large dipoles more than r²SCAN's do, so it probably exaggerates differences between layers. The slab's free faces can set its gap. The melt's height is fixed by an assumed volume for each oxide, which the added thickness mostly repeats.", "note": "This is one small glass. Its step scatters from glass to glass by 0.6 to 1.2 V, depending on the layer, so only the mean of many is a prediction. A state's shares are as the DFT code divides it among the atoms, and another division would give other shares.", "zero_of_the_shifts": "The blank only adds HfO₂ to HfO₂, which should shift nothing, yet its vacuum step lies 0.26 ± 0.05 V from that of the stack with no layer, for an unknown cause. So the zero of these shifts is unsure by about that much, and those from the blank were mostly more negative than the measured ones. This layer's mean shift is negative from the blank and positive from the stack with no layer, so the calculation doesn't show which way it moves a threshold.", "threshold_shift_of_all_cells_V": {"mean": -0.05, "standard_error": 0.076, "cells": 117, "mean_from_the_stack_with_no_layer": 0.253}, "r2SCAN": {"vacuum_step_hafnia_less_silica_eV": -0.755, "slab_gap_eV": 2.706, "highest_filled_state_shares": {"O": 0.94, "Si": 0.0, "Hf": 0.06, "Sn": 0.0, "Al": 0.0}, "lowest_empty_state_shares": {"O": 0.55, "Si": 0.02, "Hf": 0.07, "Sn": 0.35, "Al": 0.01}, "threshold_shift_V": 0.301, "largest_force_left_eV_per_angstrom": 0.043, "dopants": {"Al": {"effective_coordination_number": 4.41, "oxygen_bond_angstrom": 1.821, "share_of_its_oxygens_on_Si": 0.42, "share_of_its_oxygens_on_Hf": 0.67}, "Sn": {"effective_coordination_number": 4.42, "oxygen_bond_angstrom": 2.0, "share_of_its_oxygens_on_Si": 0.44, "share_of_its_oxygens_on_Hf": 0.44}}, "Si_O_Si_bridges": 40, "oxygens_on_one_Si": 16, "O_O_bonds": 0}, "structure_from_the_learned_potentials": {"cell_angstrom": [10.5, 10.5, 29.0], "elements": "O O Si Si Si O O O Si O O Si O O Si O Si O Si Si O O O O O Si O Si O O O O Si O Si Si O O Si O O O O Si O O O O O O Si O O Si O O O O O O Si O Si O Si Si O O O Si Si O O O O O O O Hf O O Hf O Hf O Hf Hf O Hf O Hf Hf O O Hf O O O Hf O O O O O O Hf O O Hf O O Hf O O Hf O Hf O Hf O Hf Hf Hf O Hf O Hf O O O Hf O O O O O O O O O Hf O O Hf Sn O O O O O Sn O Al Al O O O Al Al Al O O O Al O", "tags": "111000111001100110111010000111100000001000100111101011110011111010111000221111211121221112211211222122211221112111112111122122111212121122111112111111111111111111111", "positions_angstrom": [[4.952, 8.91, 10.643], [9.719, 0.887, 10.581], [1.091, 6.983, 10.911], [5.177, 0.056, 6.964], [10.236, 8.836, 7.35], [8.065, 0.122, 8.663], [3.894, 8.478, 15.338], [3.433, 0.293, 10.275], [10.369, 3.197, 14.077], [1.141, 4.42, 7.744], [4.697, 5.555, 5.784], [4.33, 5.639, 12.758], [1.889, 6.622, 15.731], [2.021, 5.082, 5.379], [1.091, 3.98, 6.177], [2.237, 8.13, 10.66], [3.295, 9.574, 14.28], [6.965, 6.523, 6.927], [9.115, 10.133, 9.766], [4.64, 4.051, 9.348], [1.003, 6.18, 9.513], [5.476, 10.496, 8.527], [8.169, 6.843, 9.34], [4.266, 1.364, 6.565], [8.49, 2.088, 6.934], [3.159, 6.142, 5.909], [2.283, 10.496, 5.594], [5.013, 10.448, 10.095], [4.205, 6.668, 11.539], [1.564, 1.959, 10.632], [7.639, 6.873, 11.876], [9.384, 10.019, 6.554], [2.674, 8.983, 6.107], [4.204, 9.258, 6.685], [2.622, 1.268, 6.577], [8.585, 3.684, 6.591], [8.774, 4.814, 7.771], [2.877, 6.382, 7.497], [2.702, 1.528, 9.566], [6.706, 0.15, 6.358], [2.934, 7.616, 5.226], [1.292, 8.655, 6.939], [0.74, 0.036, 12.511], [8.154, 0.487, 7.085], [1.854, 2.555, 5.999], [8.241, 9.162, 10.728], [3.28, 4.933, 9.511], [4.679, 2.027, 16.625], [0.876, 4.547, 14.501], [9.471, 7.399, 7.157], [7.077, 7.042, 13.359], [7.084, 4.106, 6.0], [5.957, 2.45, 13.895], [0.401, 1.33, 11.617], [5.736, 3.894, 10.537], [1.702, 9.594, 14.878], [10.009, 3.853, 5.744], [5.543, 4.683, 8.147], [6.647, 0.191, 15.406], [6.806, 8.582, 13.784], [7.614, 9.558, 14.858], [5.752, 6.092, 13.505], [3.686, 8.205, 11.386], [2.164, 1.002, 8.137], [8.538, 7.568, 10.732], [2.068, 5.464, 8.56], [3.316, 6.069, 13.974], [3.906, 2.581, 9.233], [5.797, 0.967, 11.1], [8.352, 6.4, 7.79], [6.032, 5.204, 6.674], [10.206, 9.215, 8.931], [9.416, 3.233, 22.13], [1.91, 10.093, 21.511], [9.586, 1.346, 20.032], [9.575, 9.005, 19.098], [1.109, 5.527, 18.109], [9.936, 3.101, 18.135], [3.353, 8.494, 21.96], [8.833, 0.722, 17.388], [7.759, 3.85, 20.045], [7.776, 9.411, 18.178], [9.995, 8.577, 23.774], [8.096, 2.263, 18.795], [1.941, 1.498, 23.436], [3.122, 1.457, 21.773], [6.226, 7.063, 19.691], [3.407, 7.3, 17.613], [7.915, 4.795, 15.784], [4.17, 3.275, 21.926], [8.728, 1.314, 21.925], [0.481, 10.17, 19.808], [1.278, 8.024, 18.963], [6.852, 4.65, 22.67], [6.044, 10.369, 20.842], [0.068, 7.644, 14.116], [9.807, 6.927, 21.889], [7.254, 7.64, 23.701], [5.978, 6.514, 22.749], [8.001, 8.578, 16.142], [9.921, 10.068, 21.635], [1.546, 3.449, 21.636], [2.022, 8.545, 23.59], [6.741, 1.853, 21.254], [4.084, 4.075, 12.56], [0.667, 6.82, 23.35], [1.764, 6.709, 21.651], [2.162, 1.706, 19.886], [5.311, 3.922, 17.423], [2.651, 5.023, 19.873], [1.934, 4.924, 23.659], [3.467, 1.374, 18.255], [5.982, 5.482, 16.079], [1.858, 2.884, 17.544], [0.059, 1.578, 17.001], [3.614, 7.877, 19.953], [8.761, 5.137, 21.891], [9.08, 9.935, 14.266], [0.969, 3.848, 19.564], [1.442, 6.122, 12.21], [9.929, 6.892, 18.54], [3.064, 5.07, 21.95], [0.553, 3.282, 23.33], [3.974, 0.496, 14.331], [8.424, 8.436, 22.296], [9.937, 1.317, 23.618], [1.87, 8.565, 16.78], [10.061, 5.212, 20.034], [5.763, 5.247, 18.822], [7.42, 10.23, 22.294], [5.855, 3.785, 20.725], [9.957, 5.108, 23.671], [5.806, 8.502, 18.236], [5.438, 8.285, 21.512], [7.482, 6.678, 21.259], [5.029, 5.616, 21.066], [3.983, 6.66, 23.011], [4.349, 10.418, 22.198], [3.618, 4.727, 16.537], [4.808, 2.797, 19.117], [4.218, 6.545, 15.767], [7.962, 7.089, 18.558], [6.892, 0.604, 18.958], [0.729, 10.167, 23.224], [1.648, 4.634, 16.425], [4.312, 0.035, 19.581], [0.398, 2.107, 15.144], [7.375, 8.955, 20.191], [10.434, 8.085, 16.805], [8.127, 6.459, 14.47], [5.413, 2.662, 12.059], [1.059, 0.121, 17.882], [0.196, 9.461, 13.78], [2.49, 6.686, 19.161], [3.327, 9.972, 17.403], [3.362, 8.881, 12.83], [10.093, 7.528, 11.154], [5.333, 1.297, 15.086], [9.36, 7.413, 15.533], [1.408, 6.329, 13.932], [7.278, 3.363, 17.143], [10.497, 2.617, 12.578], [8.886, 3.684, 14.474], [4.168, 8.966, 18.588], [9.357, 5.86, 16.604]]}, "structure_after_r2SCAN": {"cell_angstrom": [10.5, 10.5, 29.0], "elements": "O O Si Si Si O O O Si O O Si O O Si O Si O Si Si O O O O O Si O Si O O O O Si O Si Si O O Si O O O O Si O O O O O O Si O O Si O O O O O O Si O Si O Si Si O O O Si Si O O O O O O O Hf O O Hf O Hf O Hf Hf O Hf O Hf Hf O O Hf O O O Hf O O O O O O Hf O O Hf O O Hf O O Hf O Hf O Hf O Hf Hf Hf O Hf O Hf O O O Hf O O O O O O O O O Hf O O Hf Sn O O O O O Sn O Al Al O O O Al Al Al O O O Al O", "tags": "111000111001100110111010000111100000001000100111101011110011111010111000221111211121221112211211222122211221112111112111122122111212121122111112111111111111111111111", "positions_angstrom": [[5.002, 8.837, 10.56], [9.731, 0.805, 10.634], [1.125, 6.923, 10.913], [5.177, 0.056, 6.964], [10.236, 8.836, 7.35], [8.065, 0.122, 8.663], [4.107, 8.296, 15.257], [3.476, 0.265, 10.279], [10.563, 3.059, 14.065], [1.141, 4.42, 7.744], [4.697, 5.555, 5.784], [4.485, 5.572, 12.71], [2.112, 6.44, 15.698], [2.021, 5.082, 5.379], [1.091, 3.98, 6.177], [2.323, 8.015, 10.648], [3.513, 9.424, 14.235], [6.965, 6.523, 6.927], [9.102, 10.098, 9.771], [4.652, 4.023, 9.337], [0.988, 6.167, 9.497], [5.476, 10.496, 8.527], [8.195, 6.812, 9.346], [4.266, 1.364, 6.565], [8.49, 2.088, 6.934], [3.159, 6.142, 5.909], [2.283, 10.496, 5.594], [5.043, 10.392, 10.085], [4.373, 6.563, 11.463], [1.588, 1.901, 10.603], [7.726, 6.753, 11.88], [9.384, 10.019, 6.554], [2.674, 8.983, 6.107], [4.204, 9.258, 6.685], [2.622, 1.268, 6.577], [8.585, 3.684, 6.591], [8.774, 4.814, 7.771], [2.877, 6.382, 7.497], [2.742, 1.493, 9.56], [6.706, 0.15, 6.358], [2.934, 7.616, 5.226], [1.292, 8.655, 6.939], [0.902, -0.069, 12.46], [8.154, 0.487, 7.085], [1.854, 2.555, 5.999], [8.236, 9.099, 10.715], [3.278, 4.898, 9.502], [4.918, 1.841, 16.554], [1.077, 4.395, 14.457], [9.471, 7.399, 7.157], [7.259, 6.945, 13.396], [7.084, 4.106, 6.0], [6.172, 2.326, 13.826], [0.478, 1.223, 11.602], [5.797, 3.82, 10.481], [1.935, 9.48, 14.848], [10.009, 3.853, 5.744], [5.543, 4.683, 8.147], [6.912, 0.096, 15.383], [7.068, 8.501, 13.775], [7.888, 9.471, 14.842], [5.836, 6.113, 13.575], [3.791, 8.084, 11.329], [2.164, 1.002, 8.137], [8.585, 7.516, 10.74], [2.068, 5.464, 8.56], [3.428, 5.973, 13.873], [3.929, 2.553, 9.218], [5.878, 0.873, 11.08], [8.352, 6.4, 7.79], [6.032, 5.204, 6.674], [10.206, 9.215, 8.931], [9.765, 3.034, 22.056], [2.259, 9.894, 21.438], [9.936, 1.161, 19.958], [9.941, 8.804, 19.077], [1.43, 5.327, 18.058], [10.222, 2.911, 18.046], [3.702, 8.295, 21.886], [9.183, 0.499, 17.332], [8.096, 3.645, 19.962], [8.138, 9.207, 18.139], [10.344, 8.378, 23.701], [8.401, 2.068, 18.72], [2.29, 1.3, 23.363], [3.471, 1.258, 21.7], [6.558, 6.849, 19.624], [3.752, 7.082, 17.517], [8.178, 4.651, 15.82], [4.519, 3.076, 21.852], [9.076, 1.115, 21.852], [0.827, 10.01, 19.755], [1.652, 7.818, 18.854], [7.2, 4.451, 22.597], [6.391, 10.159, 20.77], [0.28, 7.541, 14.101], [10.156, 6.728, 21.815], [7.602, 7.441, 23.628], [6.327, 6.315, 22.676], [8.276, 8.447, 16.09], [10.27, 9.87, 21.561], [1.894, 3.25, 21.563], [2.371, 8.346, 23.516], [7.099, 1.649, 21.149], [4.286, 3.998, 12.572], [1.016, 6.621, 23.276], [2.113, 6.51, 21.578], [2.466, 1.506, 19.816], [5.556, 3.725, 17.361], [3.0, 4.814, 19.789], [2.282, 4.725, 23.586], [3.763, 1.138, 18.182], [6.243, 5.304, 16.052], [2.16, 2.712, 17.484], [0.376, 1.392, 16.935], [3.974, 7.646, 19.874], [9.109, 4.938, 21.817], [9.338, 9.876, 14.255], [1.309, 3.639, 19.498], [1.489, 6.014, 12.17], [10.27, 6.7, 18.502], [3.413, 4.871, 21.877], [0.902, 3.083, 23.257], [4.232, 0.326, 14.262], [8.772, 8.238, 22.223], [10.286, 1.118, 23.544], [2.16, 8.369, 16.737], [10.405, 4.992, 19.986], [6.097, 5.012, 18.766], [7.769, 10.031, 22.22], [6.189, 3.585, 20.646], [10.306, 4.909, 23.597], [6.153, 8.314, 18.2], [5.786, 8.086, 21.439], [7.825, 6.482, 21.183], [5.373, 5.422, 20.997], [4.332, 6.461, 22.938], [4.697, 10.219, 22.124], [3.886, 4.521, 16.365], [5.114, 2.582, 19.051], [4.48, 6.353, 15.635], [8.306, 6.897, 18.488], [7.223, 0.382, 18.886], [1.078, 9.968, 23.15], [1.914, 4.448, 16.355], [4.63, -0.173, 19.517], [0.655, 1.952, 15.077], [7.731, 8.743, 20.143], [10.7, 7.934, 16.773], [8.319, 6.312, 14.465], [5.576, 2.581, 12.015], [1.417, -0.038, 17.828], [0.43, 9.361, 13.763], [2.852, 6.468, 19.066], [3.659, 9.744, 17.336], [3.505, 8.742, 12.78], [10.144, 7.518, 11.17], [5.575, 1.15, 15.015], [9.613, 7.265, 15.516], [1.567, 6.194, 13.897], [7.524, 3.163, 17.101], [10.596, 2.506, 12.561], [9.087, 3.522, 14.5], [4.505, 8.748, 18.514], [9.672, 5.694, 16.554]]}, "run_times": ["melt and quench of 2 cells with the learned potential PET-MAD, 64 runs (165 atoms): 2,051 to 6,573 s each on 4 vCPUs (AMD EPYC, Intel Xeon).", "r²SCAN relaxation, 127 runs (165 atoms): 98 to 1,062 s each on 16 vCPUs (AMD EPYC, Intel Xeon).", "HSE06 single point, 3 runs (165 atoms): 389 to 684 s each on 16 vCPUs (AMD EPYC)."]}